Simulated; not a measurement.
{"formula": "C10H12FeN6O2PdS4", "space_group": "P-1", "property": "electronic permittivity and Born charges", "method": {"name": "HSE06 perturbation theory, with the ions held, on the structure from r²SCAN+rVV10, in its magnetic order", "program": "dft", "known_error": "In our tests of HSE06 on 15 magnetic insulators, beside four in which it gave no value or didn't finish, the electronic permittivity was typically 6% from the measured one, and no crystal's mean error was much over 10%, except in two compounds of Eu, whose values were 20 and 51% too high, but no tested crystal was molecular or hydrogen-bonded or was made of layers or chains."}, "notes": ["The indices and the reflectance, at normal incidence, hold well below the gap and above the vibrations, and the polarisability is by Clausius and Mossotti's relation. A single permittivity is a mean over directions, and the single index and the reflectance follow from the mean electronic permittivity. The principal indices are listed lowest first, and the birefringence is their spread.", "Tensors have x along a and y in the plane of a and b, and a Born tensor is that of the atom at its site's listed position, with a row for each direction of the field. An element's sites are numbered in the structure's order.", "The structure's stability wasn't tested in HSE06.", "The remaining notes are on the crystal's structure and ground state.", "Without a U, the gap in r²SCAN+rVV10 of a compound with moments on an open d shell can be several times too narrow.", "r²SCAN+rVV10 can choose the wrong magnetic order, or give one to a crystal that really has none."], "caution": "Some of these results are doubtful; see the notes after them.", "structure": {"cell": {"a": 7.306, "b": 7.803, "c": 8.214, "alpha": 90.89, "beta": 92.73, "gamma": 69.87}, "sites": [["Fe", "1a", 0, 0, 0], ["Pd", "1h", 0.5, 0.5, 0.5], ["C", "2i", 0.0147, 0.4263, 0.3509], ["C", "2i", 0.0167, 0.3245, 0.4888], ["C", "2i", 0.2853, 0.8932, 0.3241], ["C", "2i", 0.3004, 0.1841, 0.9176], ["C", "2i", 0.3597, 0.6885, 0.8396], ["O", "2i", 0.0967, 0.2095, 0.921], ["N", "2i", 0.0023, 0.3982, 0.6373], ["N", "2i", 0.1868, 0.9537, 0.2075], ["N", "2i", 0.2233, 0.8064, 0.884], ["H", "2i", 0.0267, 0.366, 0.2301], ["H", "2i", 0.0362, 0.2739, 0.8173], ["H", "2i", 0.0296, 0.1822, 0.4793], ["H", "2i", 0.3191, 0.314, 0.8929], ["H", "2i", 0.3664, 0.1345, 0.0369], ["H", "2i", 0.3701, 0.0851, 0.824], ["S", "2i", 0.4175, 0.8179, 0.4919], ["S", "2i", 0.4465, 0.4784, 0.2166]], "relaxed_in": "r²SCAN+rVV10", "starting_structure": "a measured one from the Crystallography Open Database"}, "values": {"electronic_permittivity": 3.54, "refractive_index": 1.88, "principal_refractive_indices": [1.617, 1.981, 2.017], "birefringence": 0.4, "reflectance_below_the_gap": 0.093, "electronic_polarisability_Å3_per_formula_unit": 48.0, "electronic_permittivity_tensor": [[2.79, -0.47, -0.03], [-0.47, 3.88, -0.06], [-0.03, -0.06, 3.94]], "born_charges_e": [{"site": "Fe", "mean": 2.21, "tensor": [[2.26, 0.28, -0.24], [-0.02, 2.39, -0.34], [-0.28, -0.26, 1.99]]}, {"site": "Pd", "mean": 0.49, "tensor": [[-0.06, 0.03, -0.27], [0.15, 0.87, 0.05], [-0.17, -0.18, 0.65]]}, {"site": "C1", "mean": 0.05, "tensor": [[0.08, -0.07, 0.08], [-0.14, -0.22, 0.41], [-0.08, -0.21, 0.28]]}, {"site": "C2", "mean": 0.16, "tensor": [[0.19, 0.05, -0.17], [0.16, 0.38, -0.47], [0.11, 0.18, -0.09]]}, {"site": "C3", "mean": 0.59, "tensor": [[0.3, -0.34, 0.52], [-0.6, 0.24, -1.09], [0.56, -0.69, 1.22]]}, {"site": "C4", "mean": 0.53, "tensor": [[1.06, -0.22, 0.05], [-0.12, 0.29, 0.06], [0.06, 0.03, 0.24]]}, {"site": "C5", "mean": 0.61, "tensor": [[0.55, -0.69, -0.34], [-0.67, 0.95, 0.44], [-0.67, 0.78, 0.32]]}, {"site": "O", "mean": -1.33, "tensor": [[-1.55, -0.08, -0.01], [0.05, -1.16, 0.48], [-0.06, 0.37, -1.29]]}, {"site": "N1", "mean": -0.47, "tensor": [[-0.48, 0.12, 0.07], [0.07, -0.31, 0.41], [0.03, 0.33, -0.64]]}, {"site": "N2", "mean": -0.85, "tensor": [[-0.64, 0.14, -0.27], [0.39, -0.76, 0.61], [-0.36, 0.45, -1.16]]}, {"site": "N3", "mean": -0.82, "tensor": [[-0.77, 0.44, 0.15], [0.42, -1.02, -0.15], [0.41, -0.57, -0.67]]}, {"site": "H1", "mean": 0.15, "tensor": [[0.19, 0.01, 0.01], [-0.02, 0.14, -0.03], [0, 0.03, 0.13]]}, {"site": "H2", "mean": 0.75, "tensor": [[0.31, -0.05, 0.09], [-0.14, 0.69, -0.67], [0.15, -0.57, 1.25]]}, {"site": "H3", "mean": 0.11, "tensor": [[0.16, -0.06, -0.01], [-0.11, 0.08, 0.06], [-0.02, 0, 0.08]]}, {"site": "H4", "mean": 0.0, "tensor": [[-0.03, -0.07, 0.03], [0.03, -0.14, 0.01], [-0.01, 0.01, 0.16]]}, {"site": "H5", "mean": 0.03, "tensor": [[0.04, 0.06, -0.07], [0.06, 0.14, 0.06], [-0.03, 0.09, -0.09]]}, {"site": "H6", "mean": -0.02, "tensor": [[-0.06, 0.11, 0.07], [0.09, 0.03, -0.13], [0, -0.12, -0.04]]}, {"site": "S1", "mean": -0.41, "tensor": [[-0.19, 0.22, -0.29], [0.29, -0.75, 0.69], [-0.14, 0.67, -0.3]]}, {"site": "S2", "mean": -0.41, "tensor": [[-0.26, 0.27, 0.36], [0.19, -0.22, -0.53], [0.28, -0.56, -0.74]]}]}, "ground_state": {"method": "r²SCAN+rVV10", "program": "dft", "energy_above_hull_meV_per_atom": 281, "magnetic_order": "antiferromagnetic", "kind_of_order_is_decided_in_this_method": false}, "notes_on_the_results": {"notes": ["Light that passes straight through the layers has indices of 1.976 and 1.999, which differ by 0.023.", "Where the gap without exact exchange is narrow or closed, as it is here, HSE06's electronic permittivity can be far off.", "The remaining notes are on the crystal's structure and ground state.", "Its volume ends 5% smaller than in the measured structure from which it began. The calculation leaves out thermal and zero-point expansion.", "With one of its ions in another spin state, the crystal lies about as low, and the real one may be in that state."]}, "run_times": {"this_property": ["HSE06 single point (72 atoms, 12 k-points, spin-polarised): 3.2 min on 16 vCPUs (Intel Xeon).", "HSE06 DFPT permittivity and Born charges with their ground state (72 atoms, 12 k-points, further k-points of its own for the field's response, spin-polarised): 68 min on 32 vCPUs (Intel Xeon).", "Together these used 37 vCPU-hours."]}}